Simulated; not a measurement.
{"formula": "Sc2AuIn", "space_group": "Fm-3m", "property": "Mössbauer parameters", "of": {"nucleus": "197Au"}, "method": {"name": "r²SCAN", "program": "dft", "known_error": "In our tests on ten salts, and no alloy, its splittings missed the measured ones by 0.4 mm/s on average, and by as much where they were small."}, "notes": ["The parameters are for atoms at rest. They are calculated with harder PAW data than usual. Velocities are for the γ ray of 77.3 keV.", "The line was fitted to shifts from −1.47 to +2.45 mm/s, so one outside that range may be further off.", "The values leave out spin–orbit coupling."], "caution": "The crystal's structure or ground state is in some doubt; see the notes after the results.", "values": {"sites": {"Au": {"isomer_shift_mm_per_s": null, "quadrupole_splitting_mm_per_s": 0}}}, "structure": {"cell": {"a": 6.943}, "sites": [["Sc", "8c", 0.25, 0.25, 0.25], ["Au", "4a", 0, 0, 0], ["In", "4b", 0.5, 0.5, 0.5]], "relaxed_in": "r²SCAN", "starting_structure": "a calculated one from the Alexandria database"}, "ground_state": {"method": "r²SCAN", "program": "dft", "energy_above_hull_meV_per_atom": 59, "magnetic_order": "none"}, "notes_on_the_results": {"notes": ["At Au the isomer shift comes out as +4.29 mm/s.", "By Löwdin's projections, Au's d orbitals hold 9.61 electrons. These counts move charge from anions to cations, so they compare only between sites with like neighbours, and to about 0.03 electron.", "The isomer shift is against a source in Pt, from the density at the nucleus by a straight line that is fitted to the measured shifts of 12 sites. It misses those by nearly a fifth of their range, so the shift isn't given as a value.", "The remaining notes are on the crystal's structure and ground state.", "Another structure of this formula, one from Alexandria in space group P4/mmm, lies 35 meV per atom below the crystal."]}, "run_times": {"this_property": ["r²SCAN single point with electric field gradients, 2 runs (4 atoms, 800 eV cutoff): 25 s (17×17×17 k-mesh) and 63 s (23×23×23 k-mesh) on 4 vCPUs (Intel Xeon).", "r²SCAN single point (4 atoms, 14×14×14 k-mesh): 14 s on 4 vCPUs (Intel Xeon).", "Together these used 6.8 vCPU-minutes."]}}